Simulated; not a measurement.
{"step": "Si–H + H₂O → Si–OH + H₂", "site": "a dangling bond on Si, backed by one Ge, one O and one Si", "place": "0.7 Å into the Si₀.₅Ge₀.₅ from interface 2, strained Si₀.₅Ge₀.₅(001) under SiO₂", "stack": "SiO₂ on strained Si₀.₅Ge₀.₅(001)", "series": ["a molecule that takes the H off one passivated site (at H111, a dangling bond on Si, backed by one Ge, one O and one Si) in a stack of SiO₂ on strained Si₀.₅Ge₀.₅(001), by the molecule", "the step X–H + H₂O → X–OH + H₂ (X is the site's own atom), at the dangling bonds in a stack of SiO₂ on strained Si₀.₅Ge₀.₅(001)"], "model": "The clean cell has 208 atoms and is 10.9 × 10.9 Å in the plane. It repeats 18 Å of Si₀.₅Ge₀.₅ and 12 Å of amorphous SiO₂, with no vacuum. In the plane the Si₀.₅Ge₀.₅ has r²SCAN's lattice constant of Si (a = 5.444 Å). The alloy is ordered, but its atoms that bond to the film's anions are all Si, and so are those that bear H. Its band edges are those of a 16-atom cell, which in r²SCAN lay within 0.06 eV (about 10% of the gap) of the mean of six random 64-atom ones. The film is one small, fully bonded network of about 2.2 g/cm³, which stands in for the glass. The channel's atoms with one, two and three bonds to O number 2, 5 and 2 at interface 1, and 2, 5 and 0 at interface 2. The cell has the bonds of a model of SiO₂ on Si(001). That is one of 48 networks that were annealed by switching bonds under a model of springs, with six H atoms on chosen sorts of site. The learned potential PET-MAD relaxed the lowest, and r²SCAN chose among eight for a low energy, a clean gap, a small field in the channel and a usual density. The cell was aged until 47 anneals and pushes with PET-MAD proposed nothing that r²SCAN put 0.01 eV lower. r²SCAN then relaxed its atoms and its period. A real interface has many local structures, and this is only one. The disorder of so small a cell leaves a built-in field of about 0.5 V/nm in the film, in HSE06, which shifts its levels with depth.", "method": "Plane-wave PAW DFT in our DFT code, with waves that fade out about a cutoff of 510 eV and end at 561, the one k-point (¼, ¼, ¼) and 0.01 eV of Gaussian smearing. A model of springs sketched routes for this step, with its possible partners and the sides from which they meet. A learned potential followed those, and proposed 3 routes. The meta-GGA r²SCAN took a single point at each one's top, and relaxed the ends of each, with all atoms free in a fixed lattice. It ran a climbing-image nudged elastic band of five inner images on 2 of them, and the one with about the lowest top is given, with a preference for the named bonds and for low ends. The screened hybrid HSE06 then relaxed that route's ends and band again. The values in the double range-separated hybrid HISS are single points on HSE06's structures. The values in r²SCAN+rVV10 and the GGA RPBE are single points on r²SCAN's structures. The periodic images of each stage's fitted dipole are removed by this study's own model of layered dielectrics. Every functional's start, top and end were solved with a search for lower electronic states. This is one step at one site of one model, and another mechanism can be lower. The energies have no vibrations, tunnelling or temperature.", "known_errors": "Against 10 measured activation energies of H₂'s reaction with dangling bonds and of the H's loss, with zero-point terms, HSE06 was 0.35 eV off on average (16% of their size). That missed our marks, but beat predicting no change between like cases. The others' mean misses were: HISS 0.36 eV (17%), r²SCAN 0.39 eV (18%). At the Si and Ge of a channel, its barriers counted from H₂ in the gas were on average 0.33 eV too low (21%), and its energies to free an H atom 0.48 eV too high (18%). Some of the measured barriers count from H₂ dissolved in the oxide, which could move that first error by 0.1 eV (6%) either way. Those are all in Si, SiGe, SiC or SiO₂, and no other material's, passivant's or step's energy was checked. In 162 cases drawn at random, a wider search from another seed found a top over 0.1 eV lower in r²SCAN for 11, by up to 1.05 eV (65% of its barrier). In 124 cases, VASP's r²SCAN barrier on the same structures differed by 0.01 eV on average (0.9%).", "notes": ["In HSE06 the step between the relaxed ends differs from its name, as Si112–O210 also breaks.", "In HSE06 and r²SCAN the program warned that an end may lie above its minimum, which would make the barrier from it too low.", "The two paths differ in whether Si112–O210 changes, so some of the functionals' spread may come from that."], "conventions": "The reaction energy is the end's less the start's. Each is this route's own local minimum, with the reactants or the products side by side, and their lowest form can lie well under it. Atoms keep their numbers in the clean stack, but for added ones and the site's own H, which follow those, and z runs across the layers. Each near atom is given in one periodic image, so a bond may cross the cell's edge. An IAO charge is an atom's charge in our DFT code's intrinsic atomic orbitals.", "bonds_in_HSE06": {"broken": ["Si1–H209", "Si112–O210", "O210–H212"], "formed": ["Si1–O210", "H209–H212"]}, "barrier_eV": {"HSE06": 1.63, "HISS": 1.76, "r²SCAN": 1.52, "r²SCAN+rVV10": 1.5, "RPBE": 1.55}, "reverse_barrier_eV": {"HSE06": 1.48, "HISS": 1.64, "r²SCAN": 1.44, "r²SCAN+rVV10": 1.43, "RPBE": 1.37}, "reaction_energy_eV": {"HSE06": 0.16, "HISS": 0.12, "r²SCAN": 0.08, "r²SCAN+rVV10": 0.07, "RPBE": 0.19}, "eV over the neutral passivated site alone and H₂O in the gas": {"start": {"HSE06": 0.4, "HISS": 0.39, "r²SCAN": 0.17, "r²SCAN+rVV10": -0.05, "RPBE": 0.79}, "top": {"HSE06": 2.04, "HISS": 2.15, "r²SCAN": 1.68, "r²SCAN+rVV10": 1.45, "RPBE": 2.34}, "end": {"HSE06": 0.56, "HISS": 0.51, "r²SCAN": 0.25, "r²SCAN+rVV10": 0.02, "RPBE": 0.98}}, "agreement_of_the_functionals": {"spread_of_the_barrier": "0.26 eV, or 16% of HSE06's barrier", "all_give_the_reaction_energy_one_sign": true}, "paths": {"HSE06": {"distance_along_it_angstrom": [0.0, 1.84, 3.87, 5.72, 7.12, 9.13, 10.61], "uncorrected_energy_eV": [0.0, 0.31, 1.63, 0.19, 0.24, 0.13, 0.16], "lengths_angstrom": {"Si1–H209": [1.46, 1.46, 1.68, 2.6, 2.52, 3.4, 3.27], "Si1–O210": [3.42, 2.56, 1.85, 1.65, 1.64, 1.62, 1.63], "Si112–O210": [2.16, 3.17, 3.7, 3.95, 3.93, 4.01, 4.46], "H209–H212": [2.78, 2.47, 1.03, 0.74, 0.74, 0.74, 0.74], "O210–H212": [0.96, 0.96, 1.21, 2.25, 2.63, 2.74, 2.01]}}, "r²SCAN": {"distance_along_it_angstrom": [0.0, 1.84, 3.74, 5.73, 7.2, 9.22, 10.67], "uncorrected_energy_eV": [0.0, 0.27, 1.51, 0.06, 0.13, 0.05, 0.08], "lengths_angstrom": {"Si1–H209": [1.46, 1.47, 1.68, 2.65, 2.54, 3.42, 3.26], "Si1–O210": [3.36, 2.6, 1.87, 1.65, 1.64, 1.63, 1.64], "H209–H212": [2.75, 2.45, 1.04, 0.74, 0.74, 0.74, 0.74], "O210–H212": [0.97, 0.96, 1.21, 2.32, 2.62, 2.6, 2.01]}}}, "hydrogen's_vibrations_in_r²SCAN": {"moving_atoms_with_all_others_held": ["H209", "H212"], "harmonic_modes_per_cm": {"start": [522, 613, 793, 1208, 2314, 3566], "top": ["1268i", 616, 1118, 1324, 1772, 1847], "end": [355, 472, 528, 577, 665, 4334]}, "zero_point_energy_to_add_eV": {"barrier": {"H": -0.145, "D": -0.103}, "reverse_barrier": {"H": -0.016, "D": -0.011}, "reaction_energy": {"H": -0.129, "D": -0.092}}}, "rates": {"about": "Estimates as (kT/h) exp(−barrier/kT), with any zero-point term above, and with no entropy or tunnelling. They are for atoms that already lie as at that end, so the supply of a reactant isn't in them. A barrier under 0.15 eV has none, nor has a path with no top between its ends, or an end that is held or that lies over a dip. The isotope ratio is from the harmonic partition functions of the modes above. An error of 0.1 eV is a factor of 18 at 125 °C, and of 6 at 400 °C.", "forward at 125 °C": {"log10_per_second": {"HSE06": -5.9, "HISS": -7.5, "r²SCAN": -4.5, "r²SCAN+rVV10": -4.2, "RPBE": -4.9}, "spread_in_decades": 3.3, "rate_over_that_with_D_for_every_moving_H": 4.1}, "forward at 400 °C": {"log10_per_second": {"HSE06": 2.0, "HISS": 1.1, "r²SCAN": 2.9, "r²SCAN+rVV10": 3.0, "RPBE": 2.6}, "spread_in_decades": 1.9, "rate_over_that_with_D_for_every_moving_H": 2.6}, "reverse at 125 °C": {"log10_per_second": {"HSE06": -5.6, "HISS": -7.6, "r²SCAN": -5.1, "r²SCAN+rVV10": -5.0, "RPBE": -4.2}, "spread_in_decades": 3.4, "rate_over_that_with_D_for_every_moving_H": 1.9}, "reverse at 400 °C": {"log10_per_second": {"HSE06": 2.2, "HISS": 1.0, "r²SCAN": 2.5, "r²SCAN+rVV10": 2.6, "RPBE": 3.0}, "spread_in_decades": 2.0, "rate_over_that_with_D_for_every_moving_H": 1.9}}, "electrons_in_HSE06": {"gap of Si₀.₅Ge₀.₅, eV": 0.74, "start": {"iao_charges": {"H209": -0.12, "O210": -0.72, "H211": 0.39, "H212": 0.4, "Si1": 0.72}}, "top": {"iao_charges": {"H209": -0.18, "O210": -0.75, "H211": 0.39, "H212": 0.28, "Si1": 0.98}}, "end": {"iao_charges": {"H209": -0.06, "O210": -0.82, "H211": 0.39, "H212": 0.07, "Si1": 1.07}}}, "ends_in_HSE06": {"start": [{"atom": "H209", "bonds_angstrom": {"Si1": 1.462}}, {"atom": "O210", "bonds_angstrom": {"H212": 0.964, "H211": 0.965, "Si112": 2.16}, "bond_angles_degrees": [109.0, 116.3, 117.9]}, {"atom": "H211", "bonds_angstrom": {"O210": 0.965}}, {"atom": "H212", "bonds_angstrom": {"O210": 0.964}}, {"atom": "Si1", "bonds_angstrom": {"H209": 1.462, "O154": 1.636, "Si10": 2.346, "Ge9": 2.384}, "bond_angles_degrees": [104.3, 105.4, 106.4, 109.5, 114.9, 116.6]}], "end": [{"atom": "H209", "bonds_angstrom": {"H212": 0.745}}, {"atom": "O210", "bonds_angstrom": {"H211": 0.958, "Si1": 1.631}, "bond_angles_degrees": [118.5]}, {"atom": "H211", "bonds_angstrom": {"O210": 0.958}}, {"atom": "H212", "bonds_angstrom": {"H209": 0.745}}, {"atom": "Si1", "bonds_angstrom": {"O210": 1.631, "O154": 1.638, "Si10": 2.346, "Ge9": 2.37}, "bond_angles_degrees": [99.5, 107.1, 108.6, 108.9, 113.5, 119.3]}]}, "near_atoms_in_HSE06_angstrom": {"start": {"H212": [0.83, -1.1, -1.63], "H209": [0.12, 0.28, 0.69], "O210": [0.63, -1.96, -1.25], "Si1": [-0.51, -0.6, 1.67], "H211": [1.39, -2.27, -0.75], "O178": [0.88, 0.75, -1.72], "O187": [2.03, 1.34, 0.6], "O154": [-1.42, -1.66, 0.83], "Si133": [2.29, 1.0, -0.95], "Si142": [-0.29, 1.69, -2.35], "Si129": [-2.32, -2.09, -0.46], "O207": [-0.67, 2.83, -1.29], "O162": [-1.56, 0.78, -2.75], "O202": [3.09, -0.4, -1.14], "O199": [-1.6, -3.01, -1.57], "O156": [-2.36, 2.64, 0.68], "Ge9": [-1.67, 0.85, 3.17], "Si10": [0.99, -1.77, 3.04], "H113": [0.05, -2.31, -3.51], "Si2": [2.6, 2.46, 1.66], "O161": [2.78, -2.56, 0.36], "Si139": [-1.74, 3.65, -0.4], "Si112": [-0.35, -3.37, -2.57], "Si120": [3.87, -1.65, -0.45], "Si6": [-3.24, 2.05, 1.91], "Si4": [2.17, -3.32, 1.71], "O205": [1.09, -4.46, 1.19], "Si12": [1.01, 3.68, 2.93], "O151": [0.84, -4.39, -2.0], "O160": [-0.92, 4.84, 0.31], "Si17": [-0.26, 2.32, 4.42], "O170": [4.57, -2.59, -1.54], "Si3": [-0.09, 5.36, 1.64]}, "top, those over 0.1 Å from the start": {"H212": [0.0, 0.0, 0.0], "H209": [-0.59, 0.66, 0.54], "O210": [0.66, -1.01, 0.18], "H211": [0.38, -1.77, -0.34], "O187": [1.93, 1.3, 0.59], "O154": [-1.67, -1.55, 1.01], "O199": [-1.19, -2.81, -1.31], "H113": [0.42, -2.2, -3.12], "O161": [2.88, -2.66, 0.39], "Si112": [-0.25, -3.37, -2.53]}, "end, those over 0.1 Å from the start": {"H212": [-0.07, 2.0, 0.88], "H209": [-0.23, 2.53, 1.38], "O210": [-0.14, 0.06, 0.37], "Si1": [-0.62, -0.69, 1.73], "H211": [0.22, -0.48, -0.34], "O178": [0.98, 0.79, -1.83], "O187": [2.14, 1.29, 0.57], "O154": [-1.65, -1.79, 1.09], "Si129": [-2.32, -2.13, -0.35], "O162": [-1.52, 0.68, -2.73], "O199": [-1.25, -2.88, -1.32], "O156": [-2.57, 2.7, 0.59], "H113": [0.46, -2.18, -3.0], "Si112": [-0.22, -3.37, -2.48], "O151": [0.9, -4.43, -1.92]}}, "other_routes_in_r²SCAN": ["Its top lies 0.02 eV over the given one's."], "run_times": ["r²SCAN relaxation in our DFT code (208 atoms): 57 s on 16 vCPUs (AMD EPYC).", "r²SCAN single point with a search for lower states in our DFT code, 4 runs (208 to 211 atoms): 113 to 210 s each on 16 vCPUs (AMD EPYC, Intel Xeon).", "sketches of the reaction's routes from a model of springs: 4 s on 2 vCPUs (AMD EPYC).", "searches for saddles and their ends with a learned potential, and not DFT (211 atoms): 72 s on one shared H100.", "r²SCAN single point in our DFT code, 3 runs (211 atoms): 49 to 59 s each on 16 vCPUs (Intel Xeon).", "r²SCAN relaxation of a reaction's end in our DFT code, 6 runs (211 atoms): 89 to 489 s each on 16 vCPUs (AMD EPYC, Intel Xeon).", "r²SCAN elastic band in our DFT code, 2 runs (211 atoms): 1,184 to 3,265 s each on 16 vCPUs (Intel Xeon).", "HSE06 relaxation in our DFT code (208 atoms): 292 s on 16 vCPUs (AMD EPYC).", "HSE06 single point with a search for lower states in our DFT code (208 atoms): 31 s on one H200.", "HSE06 relaxation of a reaction's end in our DFT code, 2 runs (211 atoms): 264 to 646 s each on 16 vCPUs (AMD EPYC, Intel Xeon).", "HSE06 elastic band in our DFT code (211 atoms): 3,869 s on 32 vCPUs (AMD EPYC 9755).", "HSE06 single point with a search for lower states in our DFT code, 3 runs (211 atoms): 506 to 1,870 s each on 32 vCPUs (AMD EPYC, Intel Xeon).", "HISS single point with a search for lower states in our DFT code, 3 runs (211 atoms): 553 to 758 s each on 32 vCPUs (AMD EPYC).", "HISS single point with a search for lower states in our DFT code (208 atoms): 64 s on one H100.", "RPBE single point with a search for lower states in our DFT code, 4 runs (208 to 211 atoms): 84 to 170 s each on 16 vCPUs (AMD EPYC, Intel Xeon).", "r²SCAN+rVV10 single point with a search for lower states in our DFT code, 4 runs (208 to 211 atoms): 103 to 354 s each on 16 vCPUs (AMD EPYC, AMD EPYC 9755, Intel Xeon).", "r²SCAN displacements of hydrogen in our DFT code, 3 runs (211 atoms): 484 to 528 s each on 16 vCPUs (Intel Xeon)."]}